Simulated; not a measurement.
{"material": "amorphous Ti₅₃Nb₄₇ oxide", "family": "optical oxide films and glasses", "design": {"base": "Ti", "second": "Nb", "second_percent": 47, "third": null, "third_percent": 0, "fourth": null, "fourth_percent": 0}, "nominal_atomic_percent": {"Nb": 14.53, "O": 69.09, "Ti": 16.38}, "method": "One cell of this glass, which learned potentials quenched from the melt and DFT then relaxed. One cell's values scatter about the glass's. Springs kept the hot anions from pairing. So fast a quench leaves more disorder than a real glass has, and the composition may really crystallise or unmix. VASP then calculated the cells in r²SCAN+rVV10 at one k-point, without spin. A cell counts as relaxed if no force is over 0.15 eV/Å. A learned potential proposes how the ions follow a strain or a field, and directions in which it slides are pinned. That can leave one cell's modulus a fifth too high. The moduli are Voigt's averages, an upper bound. Neighbours are counted within 1.32 times the cation's usual distance to its three nearest anions, and their means are over the cations. The mean bond length averages each kind of bond's median. The formation energy is from the elements' crystals and molecules, whose runs had their own cutoff and k-meshes, with no correction. The electrons' responses are plain r²SCAN's. The spectrum is of independent electrons on a finer mesh, with the empty bands raised by HSE06's shift. Tauc's line is fitted where α is 30,000 to 200,000 per cm, and no gap is given where it ends well below the cells' lowest transitions. The index is at 633 nm, from ε∞ in a finite field, with that spectrum's dispersion.", "check_against_measurements": {"summary": "Against measurements on dense films and bulk glasses of oxides and oxynitrides, this method's mean error, and its root-mean-square error in a change, were: density 1% low and 5% (45 cases); Young's modulus 18% low and 21% (29 cases); index 1% high and 3% (34 cases); dielectric constant κ 3% low and 37% (76 cases); Tauc gap 13% low and 23% (31 cases, and 1 with no value). Over amorphous materials of all sorts, they were 1% high and 2% for 50 bond lengths, and 1% high and 13% for 53 coordination numbers. No formation energy or thermal conductivity was compared.", "properties": {"density": {"bar": "met", "least_change_taken_as_resolved": "12%"}, "Young's modulus": {"bar": "missed, with an error in a change of 21% (23% among films), against a bar of 11% and 64% for predicting no change", "least_change_taken_as_resolved": "26%"}, "refractive index": {"bar": "missed, with an error in a change of 4.1% among films, against a bar of 3.5% and 19% for predicting no change", "least_change_taken_as_resolved": "7%"}, "dielectric constant κ": {"bar": "missed, with an error in a change of 37% (45% among films), against a bar of 15% and 90% for predicting no change", "least_change_taken_as_resolved": "57%"}, "Tauc gap": {"bar": "missed, with an error in a change of 23%, against a bar of 9% and 39% for predicting no change", "least_change_taken_as_resolved": "26%"}, "mean bond length": {"bar": "missed, with an error in a change of 2.7% among films, against a bar of 2% and 22% for predicting no change", "least_change_taken_as_resolved": "4%"}, "mean coordination number": {"bar": "missed, with an error in a change of 13% (15% among films), against a bar of 10% and 69% for predicting no change", "least_change_taken_as_resolved": "17%"}}}, "atoms_in_the_cell": {"Nb": 14, "O": 67, "Ti": 16}, "density_g_per_cm3": 4.201, "youngs_modulus_gpa": 95.765, "mean_coordination": 5.667, "mean_bond_length_angstrom": 1.965, "formation_energy_ev_per_atom": -3.06, "static_dielectric_constant": 26.136, "refractive_index": 2.305, "tauc_gap_ev": 4.046, "bulk_modulus_gpa": 81.66, "shear_modulus_gpa": 36.704, "electronic_dielectric_constant": 5.011, "hse06_gap_between_levels_at_gamma_ev": 4.246, "failures": [], "structure_from_the_learned_potential": {"cubic_cell_side_angstrom": 10.765, "positions_angstrom": {"Nb": [[10.204, 0.519, 9.765], [8.896, 6.167, 0.547], [5.04, 5.575, 4.0], [7.982, 9.542, 1.104], [6.873, 8.887, 3.905], [10.35, 5.576, 8.567], [1.393, 2.795, 8.277], [2.832, 10.292, 7.121], [3.63, 8.127, 9.44], [8.587, 2.348, 1.632], [3.239, 4.906, 9.985], [8.114, 6.282, 5.878], [7.276, 8.158, 8.418], [2.263, 3.631, 4.845]], "O": [[6.597, 5.44, 5.13], [9.708, 4.958, 1.624], [8.689, 0.757, 8.815], [3.996, 6.87, 0.287], [4.756, 1.612, 3.118], [3.325, 3.292, 8.832], [6.791, 10.503, 10.696], [5.615, 4.932, 9.755], [5.839, 1.401, 6.335], [5.598, 1.511, 8.772], [1.897, 8.988, 0.039], [4.273, 3.689, 0.585], [7.657, 2.964, 7.874], [8.961, 7.446, 7.695], [2.224, 1.26, 1.85], [6.776, 6.323, 7.592], [7.424, 8.057, 5.515], [4.098, 0.952, 0.472], [1.356, 4.6, 9.16], [2.3, 8.561, 7.951], [6.362, 8.698, 1.864], [9.32, 7.86, 1.358], [7.162, 3.108, 0.555], [2.028, 5.024, 0.675], [3.623, 5.093, 5.08], [5.347, 7.961, 8.816], [4.367, 9.263, 0.243], [8.435, 9.312, 3.069], [8.507, 1.205, 6.246], [3.807, 10.338, 5.544], [3.897, 2.546, 5.499], [8.456, 5.269, 9.56], [10.418, 2.506, 2.594], [6.193, 10.49, 4.345], [9.808, 10.063, 0.443], [9.845, 3.375, 5.202], [3.236, 6.326, 8.798], [1.623, 1.881, 4.425], [3.592, 6.391, 2.714], [8.167, 3.487, 3.124], [1.106, 10.053, 6.396], [9.624, 9.327, 6.284], [3.541, 9.235, 2.529], [2.917, 3.72, 2.867], [7.078, 5.973, 1.087], [8.983, 4.977, 7.018], [10.297, 0.223, 4.143], [1.019, 9.989, 2.171], [0.498, 6.669, 7.383], [5.565, 4.422, 2.69], [8.006, 0.662, 1.919], [6.987, 9.881, 7.798], [0.96, 4.815, 3.837], [7.824, 8.211, 10.166], [0.041, 1.636, 7.113], [3.996, 10.118, 8.729], [9.718, 1.988, 0.163], [10.657, 9.576, 8.83], [5.401, 4.036, 7.329], [1.145, 1.378, 9.568], [5.469, 7.454, 3.682], [10.499, 6.634, 10.107], [10.285, 3.526, 8.426], [1.044, 7.177, 2.1], [9.174, 5.938, 4.405], [2.738, 1.364, 7.462], [1.631, 3.77, 6.569]], "Ti": [[4.558, 2.543, 7.381], [4.551, 7.921, 1.797], [4.838, 0.974, 4.833], [0.433, 8.597, 1.177], [10.151, 0.212, 5.898], [0.702, 1.112, 3.071], [1.952, 5.61, 2.369], [7.222, 1.037, 7.636], [9.739, 4.262, 3.649], [9.317, 2.913, 6.883], [0.128, 8.561, 7.409], [3.718, 2.415, 1.892], [6.843, 4.687, 8.419], [6.044, 4.454, 0.809], [5.16, 0.175, 10.029], [2.825, 10.247, 1.203]]}}, "structure_relaxed_by_dft": {"cubic_cell_side_angstrom": 10.745, "positions_angstrom": {"Nb": [[10.203, 0.574, 9.623], [8.873, 6.159, 0.551], [5.007, 5.566, 4.016], [7.995, 9.536, 1.07], [6.876, 8.869, 3.882], [10.313, 5.593, 8.539], [1.419, 2.799, 8.332], [2.834, 10.287, 7.077], [3.602, 8.114, 9.408], [8.592, 2.357, 1.591], [3.238, 4.929, 9.988], [8.101, 6.264, 5.865], [7.26, 8.121, 8.405], [2.243, 3.597, 4.851]], "O": [[6.575, 5.425, 5.127], [9.664, 4.93, 1.625], [8.562, 0.768, 8.875], [3.973, 6.849, 0.284], [4.813, 1.643, 3.09], [3.345, 3.304, 8.826], [6.764, 10.458, 10.649], [5.611, 4.951, 9.746], [5.845, 1.457, 6.306], [5.569, 1.482, 8.734], [1.914, 8.967, 10.728], [4.261, 3.709, 0.588], [7.633, 2.967, 7.867], [8.987, 7.406, 7.695], [2.25, 1.235, 1.905], [6.767, 6.328, 7.571], [7.421, 8.028, 5.494], [4.065, 0.953, 0.457], [1.384, 4.624, 9.163], [2.282, 8.55, 7.901], [6.346, 8.71, 1.855], [9.307, 7.863, 1.352], [7.154, 3.133, 0.559], [2.033, 5.01, 0.708], [3.573, 5.097, 5.086], [5.358, 7.968, 8.843], [4.355, 9.25, 0.246], [8.433, 9.303, 3.047], [8.499, 1.178, 6.275], [3.812, 10.359, 5.507], [3.883, 2.547, 5.485], [8.428, 5.278, 9.552], [10.423, 2.512, 2.583], [6.217, 10.476, 4.349], [9.773, 10.072, 0.332], [9.857, 3.308, 5.252], [3.255, 6.329, 8.748], [1.594, 1.847, 4.434], [3.574, 6.388, 2.724], [8.16, 3.435, 3.147], [1.108, 10.047, 6.349], [9.62, 9.269, 6.204], [3.507, 9.221, 2.524], [2.926, 3.693, 2.894], [7.054, 6.007, 1.101], [8.943, 4.944, 7.02], [10.24, 0.236, 4.135], [0.967, 9.981, 2.095], [0.526, 6.623, 7.339], [5.549, 4.429, 2.692], [8.024, 0.665, 1.872], [6.968, 9.836, 7.724], [0.949, 4.791, 3.842], [7.828, 8.169, 10.147], [10.709, 1.504, 7.368], [3.973, 10.08, 8.691], [9.73, 1.983, 0.141], [10.641, 9.584, 8.757], [5.384, 4.053, 7.318], [1.215, 1.428, 9.66], [5.474, 7.432, 3.661], [10.483, 6.646, 10.091], [10.277, 3.545, 8.456], [1.043, 7.181, 2.051], [9.17, 5.875, 4.412], [2.718, 1.369, 7.46], [1.576, 3.682, 6.575]], "Ti": [[4.539, 2.552, 7.349], [4.545, 7.911, 1.794], [4.877, 0.992, 4.797], [0.414, 8.58, 1.096], [10.132, 0.192, 5.896], [0.685, 1.087, 3.056], [1.925, 5.621, 2.388], [7.178, 0.979, 7.624], [9.724, 4.195, 3.682], [9.283, 2.892, 6.942], [0.146, 8.529, 7.36], [3.726, 2.418, 1.885], [6.824, 4.678, 8.398], [6.031, 4.481, 0.823], [5.133, 0.157, 10.007], [2.813, 10.234, 1.188]]}}, "run_times": ["melt and quench on the learned potential PET-MAD-S 1.6 (with VASP's single points, to correct its pressure), 6 runs (97 atoms): 6,714 to 12,232 s each on 4 vCPUs (AMD EPYC).", "r²SCAN+rVV10 relaxation in VASP, 6 runs (97 atoms): 316 to 1,479 s each on 16 vCPUs (AMD EPYC, Intel Xeon).", "r²SCAN response to a field in VASP, 4 runs (97 atoms): 2,113 to 3,486 s each on 16 vCPUs (AMD EPYC).", "r²SCAN+rVV10 force constants in VASP, 4 runs (97 atoms): 880 to 1,146 s each on 16 vCPUs (AMD EPYC, Intel Xeon).", "r²SCAN+rVV10 elastic constants in VASP, 6 runs (97 atoms): 1,060 to 1,784 s each on 16 vCPUs (AMD EPYC, Intel Xeon).", "HSE06 levels in VASP, 4 runs (97 atoms): 226 to 366 s each on 16 vCPUs (AMD EPYC).", "r²SCAN optical spectrum in VASP, 4 runs (97 atoms): 661 to 990 s each on 16 vCPUs (AMD EPYC)."]}